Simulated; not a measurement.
{"formula": "Ta5Ru6Ga", "space_group": "Immm", "property": "orbital make-up of the electronic states", "method": {"name": "r²SCAN, with Löwdin's projections of the states", "program": "our DFT code", "known_error": "In our tests on 61 crystals, our DFT code and VASP agreed within 0.05 eV on a centre and 1 point on a share nine times in ten, but another choice of orbitals often changes a share by 10 to 60% of itself, and typically moves a centre by 0.1 eV, or by 0.3 for an early metal's d and 0.7 for a metal's p."}, "notes": ["Our DFT code projects the states on free atoms' orbitals, made orthogonal by Löwdin's method, and our own script averages over energy, so counts and shares are approximate.", "A shell's centre is the mean energy of the middle 80% of its filled states, over all its element's atoms, and its marks are the means around their 10% and 90% points. Its count includes its share of the bonds, so a formally empty shell has one too.", "Energies are from the Fermi level, and states are counted down to −12 eV, or −17 for Ta 5d, Ga 4s and Ga 4p. A shell may have gaps between its marks, so its centre is a mean and needn't be a level. Weight in a distant band can pull a mark far out, and the centre too.", "Densities of states are of both spins, and are converged to about 5%, except beside narrow peaks and in dips. Those at the Fermi level are averaged over about 0.1 eV, so beside a steep edge they take in its tail.", "The rest of the states lies in shells that aren't named, such as most elements' outer s, or in no orbital, as between the atoms. Most metals' empty p shells aren't projected on, so their neighbours' counts and shares take in part of that weight.", "These states are calculated without spin–orbit coupling, which would split Ta 5d."], "values": {"filled_shells": {"Ta 5d": {"electrons_per_atom": 3.8, "centre_eV": -3.59, "lower_mark_eV": -5.7, "upper_mark_eV": -0.8}, "Ru 4d": {"electrons_per_atom": 7.3, "centre_eV": -3.48, "lower_mark_eV": -5.5, "upper_mark_eV": -1.6}, "Ga 4s": {"electrons_per_atom": 1.1, "centre_eV": -8.15, "lower_mark_eV": -9.4, "upper_mark_eV": -3.1}, "Ga 4p": {"electrons_per_atom": 2.4, "centre_eV": -4.3, "lower_mark_eV": -6.6, "upper_mark_eV": -1.4}}, "states_at_the_fermi_level_per_eV_per_atom": 0.76, "mean_states_per_eV_per_atom_in_ranges_from_the_fermi_level": {"−1.5 to 0 eV": 0.41, "−0.3 to 0 eV": 0.62, "0 to 0.3 eV": 0.84, "0 to 1.5 eV": 1.08}, "shares_at_the_fermi_level_percent": {"Ta 5d": 46, "Ru 4d": 46, "Ga 4p": 1, "the rest": 6}, "states_at_the_fermi_level_per_eV_per_atom_of_its_element": {"Ta 5d": 0.85, "Ru 4d": 0.69, "Ga 4s": 0.037, "Ga 4p": 0.12}}, "structure": {"cell": {"a": 4.426, "b": 6.111, "c": 13.594}, "sites": [["Ta", "2a", 0, 0, 0], ["Ta", "4i", 0, 0, 0.3334], ["Ta", "4j", 0.5, 0, 0.1709], ["Ru", "4h", 0, 0.2502, 0.5], ["Ru", "8l", 0, 0.2509, 0.1581], ["Ga", "2d", 0.5, 0, 0.5]], "relaxed_in": "r²SCAN", "starting_structure": "a calculated one from the Alexandria database"}, "ground_state": {"method": "r²SCAN", "program": "our DFT code", "energy_above_hull_meV_per_atom": 74, "magnetic_order": "none"}, "notes_on_the_results": {"notes": ["Within 1.5 eV of the Fermi level the density of states, per eV and atom and averaged over about 0.1 eV, is highest (1.34) at +0.85 eV. Within 1.5 eV of the Fermi level it is lowest (0.18) at −0.85 eV."]}, "run_times": {"this_property": ["Our DFT code, r²SCAN single point with density of states (12 atoms, 9×9×9 k-mesh, 16×16×16 k-mesh for the density of states): 43 s on 16 vCPUs (AMD EPYC)."]}}